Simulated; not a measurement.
{"material": "amorphous SiO₂/largely crystalline HfO₂ with an oxide layer of 75% B and 25% Zr", "family": "dipole layers between amorphous silica and largely crystalline hafnia", "design": {"dopant": "B", "codopant": "Zr", "share": 25}, "added_cations_1e14_per_cm2": {"B": 5.44, "Zr": 1.81}, "method": "Learned potentials made this structure. NEP89 quenched the two films, and PET-MAD relaxed them, and then, with every mass set to 25 u, melted the middle of the stack at 5000 K, held it at 3200 K for 4.5 ps, cooled it to 1400 K in 9 ps and then to 100 K, and relaxed it. r²SCAN at 500 eV (PAW, Γ point, dipole correction) then relaxed it for up to 12 steps, towards 0.12 eV/Å. Atoms tagged 0 stayed where the potentials put them, and those tagged 2 moved as one body. The undoped stacks' and crystalline oxides' values were calculated beforehand in the DFT code, with the same PAW files. A threshold shift is the vacuum step of a blank, which is the same stack with a layer of HfO₂, less this stack's.", "check_against_measurements": "This method missed its check: for six elements, differences between mean shifts were 0.32 V off, where 0.25 was allowed and predicting no change gives 0.44. That supports a large change's direction, and not its size. The other quantities are unchecked. No measured shift was compared for B. No measured shift was compared for Zr.", "limits": "There is no silicon channel, gate metal or fixed charge, and the layer was put at the interface by hand. The potentials have no explicit long-range electrostatics. PET-MAD's energies favour large dipoles more than r²SCAN's do, so it probably exaggerates differences between layers. The slab's free faces can set its gap. The melt's height is fixed by an assumed volume for each oxide, which the added thickness mostly repeats.", "note": "This is one small glass. Its step scatters from glass to glass by 0.6 to 1.2 V, depending on the layer, so only the mean of many is a prediction. A state's shares are as the DFT code divides it among the atoms, and another division would give other shares.", "zero_of_the_shifts": "The blank only adds HfO₂ to HfO₂, which should shift nothing, yet its vacuum step lies 0.26 ± 0.05 V from that of the stack with no layer, for an unknown cause. So the zero of these shifts is unsure by about that much, and those from the blank were mostly more negative than the measured ones. This layer's mean shift is negative from the blank and positive from the stack with no layer, so the calculation doesn't show which way it moves a threshold.", "threshold_shift_of_all_cells_V": {"mean": -0.006, "standard_error": 0.083, "cells": 126, "mean_from_the_stack_with_no_layer": 0.252}, "r2SCAN": {"vacuum_step_hafnia_less_silica_eV": -1.784, "slab_gap_eV": 4.151, "highest_filled_state_shares": {"O": 0.94, "Si": 0.01, "Hf": 0.03, "Zr": 0.01, "B": 0.01}, "lowest_empty_state_shares": {"O": 0.37, "Si": 0.0, "Hf": 0.62, "Zr": 0.01, "B": 0.0}, "threshold_shift_V": 0.176, "largest_force_left_eV_per_angstrom": 0.071, "dopants": {"B": {"effective_coordination_number": 2.94, "oxygen_bond_angstrom": 1.374, "share_of_its_oxygens_on_Si": 0.22, "share_of_its_oxygens_on_Hf": 0.78}, "Zr": {"effective_coordination_number": 4.24, "oxygen_bond_angstrom": 2.016, "share_of_its_oxygens_on_Si": 0.2, "share_of_its_oxygens_on_Hf": 0.7}}, "Si_O_Si_bridges": 43, "oxygens_on_one_Si": 10, "O_O_bonds": 0}, "structure_from_the_learned_potentials": {"cell_angstrom": [10.5, 10.5, 29.0], "elements": "O O O Si O Si O Si O O O Si Si O Si O Si O O Si O O O Si Si O O O Si Si O Si O Si O Si O Si O Si O O Si O Si O O O O Si O O O O O O O O O O Si O Si O Si O O O O O Si O Hf Hf O Hf O O O O O O Hf O Hf Hf O Hf O Hf O O O O O Hf Hf Hf O O Hf O Hf O O O O Hf Hf O O O Hf O O O Hf O O Hf O O O Hf O O O O O O Hf O Hf O O O Hf O O Hf O O Hf O Zr O B O O O O O O O B B O O O O Zr O B B B", "tags": "111010011010001111101001000000111001010101100100101101010011110010001110222112122122121111221112111212121121212122121122212221212111212212121221111111111111111111111", "positions_angstrom": [[2.456, 5.906, 10.096], [1.465, 0.422, 16.245], [4.682, 0.232, 9.99], [3.048, 6.274, 8.616], [6.014, 6.085, 10.19], [3.704, 4.766, 6.151], [3.866, 1.414, 7.661], [5.486, 9.688, 10.952], [0.766, 10.269, 12.529], [5.513, 8.206, 5.536], [6.164, 3.981, 11.694], [8.765, 9.824, 6.469], [5.03, 0.634, 8.478], [2.208, 0.648, 5.712], [0.877, 9.334, 11.208], [6.708, 10.42, 11.688], [5.677, 7.302, 9.178], [7.142, 10.074, 14.281], [8.893, 1.803, 9.826], [8.962, 6.721, 6.66], [3.05, 6.893, 12.472], [8.94, 5.704, 7.94], [10.147, 10.12, 5.624], [1.854, 6.454, 11.496], [7.987, 1.631, 8.455], [7.657, 6.452, 5.689], [0.04, 3.918, 9.097], [5.44, 9.821, 7.587], [5.764, 9.775, 5.98], [8.961, 4.293, 8.736], [8.92, 2.504, 15.628], [7.341, 0.579, 13.008], [0.974, 1.527, 9.057], [3.611, 1.467, 6.061], [2.461, 5.691, 5.548], [3.861, 8.079, 13.189], [8.666, 0.412, 7.659], [7.046, 5.193, 11.086], [1.766, 6.825, 7.795], [1.011, 10.424, 9.18], [6.324, 6.992, 7.734], [8.123, 4.525, 10.08], [10.329, 3.065, 14.997], [6.371, 1.542, 8.528], [6.106, 6.777, 6.128], [8.91, 0.828, 12.768], [8.414, 3.063, 7.806], [5.112, 5.533, 5.725], [2.124, 9.838, 10.244], [1.471, 6.856, 6.186], [6.18, 8.61, 9.966], [10.261, 9.824, 10.092], [4.819, 0.511, 5.384], [0.896, 5.354, 12.197], [8.879, 8.308, 7.065], [4.426, 3.328, 13.542], [3.632, 4.993, 7.771], [3.628, 3.132, 5.738], [0.877, 7.756, 11.418], [7.83, 5.943, 12.299], [10.466, 1.187, 12.678], [4.498, 9.035, 12.044], [1.202, 9.896, 6.131], [1.726, 8.403, 5.651], [5.978, 3.414, 13.198], [1.096, 9.805, 7.735], [4.09, 7.516, 8.814], [7.354, 10.024, 5.652], [6.613, 1.944, 13.332], [0.288, 2.267, 11.484], [10.426, 2.435, 9.897], [10.402, 6.494, 5.918], [4.167, 9.38, 23.182], [9.424, 9.375, 23.194], [5.314, 0.627, 23.616], [5.887, 7.484, 18.197], [1.727, 4.037, 19.961], [0.387, 2.375, 21.797], [1.777, 7.648, 19.936], [5.639, 5.879, 21.797], [5.31, 4.129, 23.611], [4.318, 7.715, 19.532], [4.163, 5.876, 23.181], [8.17, 2.375, 21.611], [8.221, 9.334, 19.435], [1.505, 0.627, 22.079], [7.181, 5.814, 18.216], [0.649, 3.892, 18.198], [0.441, 1.891, 14.062], [8.168, 2.588, 19.391], [0.39, 9.376, 21.799], [8.165, 5.878, 21.61], [1.829, 0.552, 19.89], [10.116, 9.494, 18.779], [4.22, 4.163, 19.579], [1.5, 7.625, 22.075], [3.327, 3.075, 15.094], [3.273, 2.416, 19.608], [1.573, 5.793, 18.114], [2.874, 0.631, 23.554], [3.226, 9.376, 19.562], [0.067, 7.621, 23.609], [3.145, 5.911, 19.445], [5.309, 7.627, 23.612], [10.015, 2.098, 18.568], [5.09, 8.137, 16.239], [8.128, 0.627, 23.572], [5.638, 4.13, 18.029], [4.164, 2.376, 23.184], [7.325, 9.001, 17.607], [2.912, 5.873, 21.592], [2.115, 9.192, 17.894], [1.501, 4.125, 22.076], [2.918, 9.388, 21.594], [3.843, 1.168, 15.327], [5.645, 9.38, 21.802], [0.819, 0.574, 18.058], [5.041, 7.259, 13.96], [2.87, 4.128, 23.55], [9.422, 2.372, 23.194], [0.385, 5.874, 21.794], [6.898, 7.917, 19.93], [8.124, 7.627, 23.567], [6.755, 4.127, 22.093], [0.066, 4.124, 23.611], [6.779, 4.342, 14.244], [2.917, 2.374, 21.593], [9.286, 7.482, 14.725], [2.87, 7.629, 23.544], [9.23, 4.57, 18.844], [0.636, 7.669, 18.164], [4.477, 3.868, 16.416], [9.419, 5.873, 23.193], [4.628, 5.93, 17.95], [8.124, 4.126, 23.567], [8.174, 9.384, 21.611], [8.225, 5.658, 14.246], [0.071, 0.624, 23.614], [0.787, 3.502, 16.216], [6.759, 0.628, 22.096], [3.053, 8.941, 14.276], [5.644, 2.377, 21.803], [6.754, 7.628, 22.094], [4.998, 2.034, 18.283], [3.194, 9.989, 15.968], [8.558, 4.766, 16.115], [0.914, 4.666, 13.363], [6.762, 3.822, 19.909], [4.436, 0.579, 19.952], [1.958, 4.209, 14.024], [7.477, 0.673, 19.711], [9.268, 6.945, 18.547], [2.074, 2.34, 18.05], [0.739, 7.528, 16.16], [10.201, 8.118, 15.56], [4.846, 0.735, 18.618], [9.72, 9.355, 15.979], [4.548, 10.132, 17.866], [7.43, 3.054, 17.422], [10.09, 4.377, 13.94], [7.825, 8.883, 15.627], [6.906, 7.003, 15.321], [8.546, 5.766, 18.543], [8.253, 3.475, 16.368], [5.57, 7.418, 15.182]]}, "structure_after_r2SCAN": {"cell_angstrom": [10.5, 10.5, 29.0], "elements": "O O O Si O Si O Si O O O Si Si O Si O Si O O Si O O O Si Si O O O Si Si O Si O Si O Si O Si O Si O O Si O Si O O O O Si O O O O O O O O O O Si O Si O Si O O O O O Si O Hf Hf O Hf O O O O O O Hf O Hf Hf O Hf O Hf O O O O O Hf Hf Hf O O Hf O Hf O O O O Hf Hf O O O Hf O O O Hf O O Hf O O O Hf O O O O O O Hf O Hf O O O Hf O O Hf O O Hf O Zr O B O O O O O O O B B O O O O Zr O B B B", "tags": "111010011010001111101001000000111001010101100100101101010011110010001110222112122122121111221112111212121121212122121122212221212111212212121221111111111111111111111", "positions_angstrom": [[2.457, 5.887, 10.084], [1.503, 0.395, 16.172], [4.675, 0.214, 9.984], [3.048, 6.274, 8.616], [5.994, 6.079, 10.186], [3.704, 4.766, 6.151], [3.866, 1.414, 7.661], [5.506, 9.674, 10.922], [0.684, 10.227, 12.511], [5.513, 8.206, 5.536], [6.159, 3.962, 11.674], [8.765, 9.824, 6.469], [5.03, 0.634, 8.478], [2.208, 0.648, 5.712], [0.837, 9.317, 11.18], [6.724, 10.428, 11.645], [5.677, 7.299, 9.17], [7.163, 10.047, 14.215], [8.895, 1.803, 9.826], [8.962, 6.721, 6.66], [3.028, 6.874, 12.452], [8.94, 5.704, 7.94], [10.147, 10.12, 5.624], [1.839, 6.442, 11.466], [7.987, 1.631, 8.455], [7.657, 6.452, 5.689], [0.04, 3.918, 9.097], [5.44, 9.821, 7.587], [5.764, 9.775, 5.98], [8.961, 4.293, 8.736], [8.964, 2.476, 15.558], [7.33, 0.593, 12.972], [0.963, 1.526, 9.037], [3.611, 1.467, 6.061], [2.461, 5.691, 5.548], [3.879, 8.045, 13.14], [8.666, 0.412, 7.659], [7.029, 5.181, 11.065], [1.766, 6.825, 7.795], [0.996, 10.428, 9.17], [6.324, 6.992, 7.734], [8.116, 4.518, 10.074], [10.367, 3.046, 14.931], [6.371, 1.542, 8.528], [6.106, 6.777, 6.128], [8.885, 0.917, 12.747], [8.414, 3.063, 7.806], [5.112, 5.533, 5.725], [2.096, 9.849, 10.25], [1.471, 6.856, 6.186], [6.212, 8.605, 9.937], [10.236, 9.816, 10.059], [4.819, 0.511, 5.384], [0.872, 5.338, 12.144], [8.879, 8.308, 7.065], [4.402, 3.35, 13.521], [3.632, 4.993, 7.771], [3.628, 3.132, 5.738], [0.86, 7.74, 11.378], [7.814, 5.934, 12.275], [10.458, 1.181, 12.646], [4.535, 8.981, 11.998], [1.202, 9.896, 6.131], [1.726, 8.403, 5.651], [5.956, 3.406, 13.178], [1.096, 9.805, 7.735], [4.09, 7.516, 8.814], [7.354, 10.024, 5.652], [6.543, 1.917, 13.329], [0.307, 2.258, 11.463], [10.428, 2.436, 9.883], [10.402, 6.494, 5.918], [4.284, 9.342, 23.094], [9.541, 9.337, 23.106], [5.43, 0.589, 23.528], [5.969, 7.46, 18.125], [1.818, 3.997, 19.88], [0.504, 2.337, 21.709], [1.866, 7.625, 19.843], [5.756, 5.84, 21.709], [5.427, 4.091, 23.523], [4.41, 7.691, 19.458], [4.28, 5.838, 23.093], [8.286, 2.337, 21.523], [8.305, 9.297, 19.35], [1.622, 0.589, 21.991], [7.261, 5.792, 18.134], [0.715, 3.875, 18.135], [0.486, 1.863, 14.02], [8.232, 2.546, 19.302], [0.507, 9.338, 21.711], [8.282, 5.84, 21.522], [1.923, 0.52, 19.798], [10.194, 9.46, 18.694], [4.297, 4.134, 19.485], [1.616, 7.587, 21.987], [3.31, 3.064, 15.063], [3.35, 2.385, 19.511], [1.657, 5.764, 18.039], [2.99, 0.593, 23.466], [3.305, 9.347, 19.467], [0.184, 7.583, 23.521], [3.236, 5.889, 19.354], [5.426, 7.589, 23.524], [10.081, 2.074, 18.502], [5.105, 8.125, 16.178], [8.245, 0.589, 23.484], [5.701, 4.104, 17.942], [4.281, 2.338, 23.096], [7.406, 8.969, 17.533], [3.029, 5.835, 21.504], [2.19, 9.156, 17.793], [1.618, 4.087, 21.989], [3.035, 9.349, 21.506], [3.864, 1.169, 15.27], [5.762, 9.342, 21.714], [0.88, 0.554, 17.98], [5.049, 7.216, 13.916], [2.987, 4.09, 23.462], [9.538, 2.334, 23.106], [0.501, 5.836, 21.706], [6.995, 7.875, 19.846], [8.241, 7.589, 23.479], [6.872, 4.089, 22.005], [0.183, 4.085, 23.523], [6.781, 4.32, 14.219], [3.034, 2.336, 21.505], [9.317, 7.437, 14.641], [2.987, 7.591, 23.456], [9.298, 4.536, 18.763], [0.716, 7.635, 18.063], [4.48, 3.841, 16.373], [9.536, 5.835, 23.105], [4.71, 5.91, 17.871], [8.24, 4.088, 23.479], [8.29, 9.346, 21.523], [8.228, 5.63, 14.2], [0.188, 0.586, 23.526], [0.814, 3.487, 16.16], [6.876, 0.59, 22.008], [3.081, 8.936, 14.209], [5.761, 2.339, 21.715], [6.871, 7.59, 22.006], [5.079, 2.005, 18.209], [3.25, 9.974, 15.897], [8.588, 4.734, 16.058], [0.899, 4.647, 13.302], [6.848, 3.789, 19.83], [4.528, 0.547, 19.883], [1.939, 4.199, 13.973], [7.55, 0.625, 19.635], [9.353, 6.909, 18.461], [2.138, 2.32, 17.96], [0.781, 7.46, 16.067], [10.25, 8.066, 15.462], [4.93, 0.705, 18.549], [9.782, 9.311, 15.874], [4.614, 10.11, 17.79], [7.48, 3.004, 17.348], [10.082, 4.341, 13.875], [7.881, 8.86, 15.546], [6.928, 6.991, 15.277], [8.62, 5.735, 18.457], [8.296, 3.438, 16.299], [5.588, 7.406, 15.128]]}, "run_times": ["melt and quench of 2 cells with the learned potential PET-MAD, 64 runs (165 atoms): 2,003 to 8,393 s each on 4 vCPUs (AMD EPYC, Intel Xeon).", "r²SCAN relaxation, 128 runs (165 atoms): 113 to 844 s each on 16 vCPUs (AMD EPYC, Intel Xeon).", "HSE06 single point, 4 runs (165 atoms): 447 to 680 s each on 16 vCPUs (AMD EPYC, Intel Xeon)."]}